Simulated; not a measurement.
{"formula": "Ba2PrInSe5", "space_group": "Cmc2_1", "property": "orbital make-up of the electronic states", "method": {"name": "r²SCAN+rVV10, with Löwdin's projections of the states", "program": "our DFT code", "known_error": "In our tests on 61 crystals, our DFT code and VASP agreed within 0.05 eV on a centre and 1 point on a share nine times in ten, but another choice of orbitals often changes a share by 10 to 60% of itself, and typically moves a centre by 0.1 eV, or by 0.3 for an early metal's d and 0.7 for a metal's p."}, "notes": ["Our DFT code projects the states on free atoms' orbitals, made orthogonal by Löwdin's method, and our own script averages over energy, so counts and shares are approximate.", "A shell's centre is the mean energy of the middle 80% of its filled states, over all its element's atoms, and its marks are the means around their 10% and 90% points. Its count includes its share of the bonds, so a formally empty shell has one too.", "Energies are from the valence-band top, and states are counted down to −17 eV. A shell may have gaps between its marks, so its centre is a mean and needn't be a level. Weight in a distant band can pull a mark far out, and the centre too.", "The shares of the highest filled and the lowest empty state are means over any states that are degenerate with them. Those within 0.3 eV can differ, since a flatter band nearby can outweigh that state.", "The rest of the states lies in shells that aren't named, such as most elements' outer s, or in no orbital, as between the atoms. Most metals' empty p shells aren't projected on, so their neighbours' counts and shares take in part of that weight.", "The empty d shell of Ba is projected on for the shares, and not for the counts.", "The d shells of Ba and Pr are wide enough to take in part of the neighbours' states, so their weight in the filled states can be too high.", "These states are calculated without spin–orbit coupling, which would split Ba 5p, In 5p and Se 4p.", "The remaining notes are on the crystal's structure and ground state.", "Pr is calculated as trivalent, with its 4f electrons held in the core, so their moment and levels are left out. Its PAW file is pslibrary's, regenerated with an added f projector that was set by agreement with VASP.", "The gap in r²SCAN+rVV10 is typically 20 to 30% too narrow, by our tests."], "values": {"filled_shells": {"Ba 5p": {"electrons_per_atom": 6.0, "centre_eV": -12.16, "lower_mark_eV": -12.7, "upper_mark_eV": -11.1}, "Pr 5d": {"electrons_per_atom": 1.9, "centre_eV": null, "lower_mark_eV": null, "upper_mark_eV": -0.9}, "In 5s": {"electrons_per_atom": 1.0, "centre_eV": -5.78, "lower_mark_eV": -12.3, "upper_mark_eV": -3.9}, "In 5p": {"electrons_per_atom": 1.6, "centre_eV": null, "lower_mark_eV": null, "upper_mark_eV": -1.5}, "Se 4p": {"electrons_per_atom": 4.9, "centre_eV": -1.5, "lower_mark_eV": -3.2, "upper_mark_eV": -0.5}}, "shares_within_0.3_eV_of_the_valence_band_top_percent": {"Se 4p": 92, "Ba 5d": 3, "Pr 5d": 2, "In 5p": 1, "the rest": 2}, "shares_within_0.3_eV_of_the_conduction_band_bottom_percent": {"In 5s": 37, "Se 4p": 28, "In 5p": 9, "Ba 5d": 6, "Pr 5d": 3, "the rest": 16}, "shares_of_the_highest_filled_state_percent": {"Se 4p": 95, "Ba 5d": 1, "Pr 5d": 1, "In 5p": 1, "the rest": 2}, "shares_of_the_lowest_empty_state_percent": {"In 5s": 39, "Se 4p": 24, "In 5p": 9, "Ba 5d": 7, "Pr 5d": 2, "the rest": 20}}, "structure": {"cell": {"a": 4.341, "b": 19.041, "c": 13.333}, "sites": [["Ba", "4a", 0, 0.1152, 0], ["Ba", "4a", 0, 0.1295, 0.3667], ["Pr", "4a", 0, 0.2112, 0.6645], ["In", "4a", 0, 0.4493, 0.2454], ["Se", "4a", 0, 0.0462, 0.6336], ["Se", "4a", 0, 0.2906, 0.0166], ["Se", "4a", 0, 0.3162, 0.3185], ["Se", "4a", 0, 0.3611, 0.6811], ["Se", "4a", 0, 0.4946, 0.9174]], "relaxed_in": "r²SCAN+rVV10", "starting_structure": "a calculated one from the Open Quantum Materials Database"}, "ground_state": {"method": "r²SCAN+rVV10", "program": "our DFT code", "energy_above_hull_meV_per_atom": 0, "magnetic_order_without_4f_moments": "none"}, "notes_on_the_results": {"notes": ["Part of Pr 5d lies far down, among the s bands, which pull its lower mark down to −10.2 eV, and can pull its centre too, which comes out at −2.45 eV, so neither is given as a value.", "Part of In 5p lies far down, among the s bands, which pull its lower mark down to −12.4 eV, and can pull its centre too, which comes out at −4.98 eV, so neither is given as a value.", "The highest energy at which Ba 5p holds most of the states is −11.95 eV, with no empty range between that and the next filled states."]}, "run_times": {"this_property": ["Our DFT code, r²SCAN+rVV10 single point with density of states, 2 runs (18 atoms, 108 k-points, 845-point k-mesh for the density of states): 4.0 min each on 16 vCPUs (AMD EPYC).", "Of these, the runs added for the analysis of the shells (methods run: r²SCAN+rVV10) used 65 vCPU-minutes.", "Of these, the runs added for the analysis of the band edges (methods run: r²SCAN+rVV10) used 63 vCPU-minutes.", "A calculation may also rest on runs that weren't added for it."]}}